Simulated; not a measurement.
{"formula": "HgSn2Br6", "space_group": "C2/m", "property": "refractive index and optical absorption", "method": {"name": "r²SCAN+rVV10 by independent particles, moved to HSE06's gap, without excitons, local fields, phonons or spin–orbit coupling", "program": "dft", "known_error": "In our tests on 54 crystals with direct gaps over 1.2 eV, it missed the refractive index measured below the gap by 3% on average, while Abbe numbers were about a quarter too high, and absorption near the edge was often only half the measured."}, "notes": ["Local fields would lower the index and the absorption most for light polarised perpendicular to its chains. If p, d or f levels of Hg form a band edge, spin–orbit coupling mixes them, which can brighten a weak or forbidden transition, though not one that parity forbids, and can shrink the spread between polarisations.", "The onsets share the error of HSE06's gap. In our tests on 31 oxides and halides of Zn, Cd, Ga, In, Ge, Sn or Sb, HSE06's gap was nearly always narrower than the measured one, by 0.55 eV on average.", "If this is a halide perovskite, its gap with the coupling is far too narrow: in our tests by 0.5 eV with germanium, and in static cubic cells by 1.1 to 2.1 with tin and 1.5 with lead.", "Coordinates of k are in the reciprocal axes of the conventional cell.", "The remaining notes are on the crystal's structure and ground state.", "The gap of a halide in r²SCAN+rVV10 is typically 25 to 35% too narrow, by our tests."], "caution": "The crystal's structure or ground state is in some doubt; see the notes after the results.", "structure": {"cell": {"a": 14.71, "b": 4.245, "c": 8.816, "beta": 87.23}, "sites": [["Hg", "2a", 0, 0, 0], ["Sn", "4i", 0.3794, 0, 0.6316], ["Br", "4i", -0.0352, 0, 0.3009], ["Br", "4i", 0.2471, 0, 0.324], ["Br", "4i", 0.369, 0, 0.9476]], "relaxed_in": "r²SCAN+rVV10", "starting_structure": "a calculated one from the Alexandria database"}, "values": {"refractive_index_at_long_wavelengths": 2.32, "electronic_permittivity": 5.37, "refractive_index_at_589_nm": 2.46, "refractive_index_at_589_nm_by_polarisation": {"at 19° from a": 2.41, "along b": 2.47, "at 16° from c": 2.51}, "birefringence_at_long_wavelengths": 0.081, "birefringence_at_589_nm": 0.095, "abbe_number": 11, "onset_of_direct_absorption_at_1_per_μm_eV": 2.95, "onset_above_band_gap_eV": 0.31, "onset_of_direct_absorption_at_10_per_μm_eV": 3.63, "direct_absorption_at_589_nm_per_μm": 0, "efficiency_of_an_ideal_solar_cell_0.5_μm_thick_by_direct_absorption_percent": 4.6}, "ground_state": {"method": "r²SCAN+rVV10", "program": "dft", "energy_above_hull_meV_per_atom": 15, "magnetic_order": "none"}, "notes_on_the_results": {"notes": ["Every transition is moved up by 0.59 eV, which makes the least direct gap 2.90 eV, as in HSE06. The band gap in HSE06 is 2.64 eV, and without phonons nothing is absorbed between the two.", "The transition across r²SCAN+rVV10's least direct gap, at a point near k = (0.83, 0, 0), is weak: its Kane energy 2|p|²/m is 0.02 eV, as a mean over polarisations. The first transition at that point whose mean Kane energy is 1 eV or more lies 0.90 eV higher.", "Some polarisation reaches 1 per μm at 2.92 eV, and at 3.11 eV all of them do, a spread of 0.19 eV. The first polarisation lies at 40° from a and the last at 37° from c, 90° apart.", "Up to 10 eV, the mean ε₂, smoothed by 0.1 eV, has a peak of 12 at 5.4 eV.", "Sunlight (AM1.5G) offers 4.6 mA/cm² above the band gap of 2.64 eV, of which a film 500 nm thick on a mirror, with no reflection at its front, absorbs 2.2 by direct transitions. With only the radiative loss of a perfect absorber with that gap, a film's efficiency would be 4.6%.", "The remaining notes are on the crystal's structure and ground state.", "The crystal's relaxation moved far from the starting structure."]}, "run_times": {"this_property": ["HSE06 single point with band energies (9 atoms, 48 k-points, bands at 3 k-points): 23 s on 16 vCPUs (Intel Xeon).", "r²SCAN+rVV10 single point with independent-particle optics (9 atoms, 80 k-points, 40-point k-mesh for the optics, 94 bands, k·p interpolation between the k-points): 89 s on 4 vCPUs (Intel Xeon).", "r²SCAN+rVV10 single point with independent-particle optics (9 atoms, 80 k-points, 1 k-point for the optics, 18 empty bands): 38 s on 4 vCPUs (Intel Xeon).", "Together these used 15 vCPU-minutes."]}}